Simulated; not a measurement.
{"series": "a proton's hop in amorphous Al₂O₃, towards the channel's middle, in a stack of amorphous Al₂O₃ on amorphous InGa₃Zn₂O₈, by its depth at interface 2, amorphous InGa₃Zn₂O₈ over amorphous Al₂O₃", "what_changes": "its depth, and with it the local bonds and strain, which differ from site to site", "about": "These values are gathered from the members' own records, and the series may have further members that aren't given here. A pair of members is compared in the methods that have both. The methods disagree on it if two put it in opposite orders, each by more than any stated margin, and it's otherwise too close to tell if one is within that margin. Signs are counted likewise. A percentage is null where the mean size is within the margin. Agreement between methods doesn't show that they're right.", "quantities": [{"quantity": "the barrier from the start, in eV", "methods_and_checks": ["Plane-wave PAW DFT, with waves that fade out about a cutoff of 510 eV and end at 561, the one k-point (¼, ¼, ¼) and 0.01 eV of Gaussian smearing. A learned potential proposed each route, and r²SCAN and HSE06 each relaxed its ends and its elastic band, unless a member's note says otherwise. The other hybrids are single points on HSE06's path, and the other functionals on r²SCAN's. Each member has its own lowest route, so the partner atoms can differ, as well as what the series changes. A route has a start and an end. Each is this route's own local minimum, with the reactants or the products side by side, and their lowest form can lie well under it. Against 10 measured activation energies of H₂'s reaction with dangling bonds and of the H's loss, with zero-point terms, HSE06 was 0.35 eV off on average (16% of their size). That missed our marks, but beat predicting no change between like cases. The others' mean misses were: HISS 0.36 eV (17%), r²SCAN 0.39 eV (18%). At the Si and Ge of a channel, its barriers counted from H₂ in the gas were on average 0.33 eV too low (21%), and its energies to free an H atom 0.48 eV too high (18%). Some of the measured barriers count from H₂ dissolved in the oxide, which could move that first error by 0.1 eV (6%) either way. Those are all in Si, SiGe, SiC or SiO₂, and no other material's, passivant's or step's energy was checked."], "members": [{"member": "at a depth of 0.4 Å (O214, which was bonded to two Al, one Ga and one In)", "note": "In HSE06 and r²SCAN the start lies under 0.03 eV below the top, and so is hardly a minimum. The two paths differ in whether In26–O87 and In26–O214 change, so some of the functionals' spread may come from that.", "HSE06": 0.01, "HISS": 0.02, "r²SCAN": 0.0}, {"member": "at a depth of 1.2 Å (O208, which was bonded to three Al)", "note": "In r²SCAN another route's end, with the products placed otherwise, lies 0.11 eV under this one's, so the barrier from there is that much higher. The two paths differ in whether O73–Al181 changes, so some of the functionals' spread may come from that.", "HSE06": 0.9, "HISS": 0.93, "r²SCAN": 0.88}, {"member": "at a depth of 1.9 Å (O73, which was bonded to two Al)", "HSE06": 0.54, "HISS": 0.64, "r²SCAN": 0.5}, {"member": "at a depth of 3.1 Å (O124, which was bonded to three Al)", "HSE06": 0.21, "HISS": 0.3, "r²SCAN": 0.21}, {"member": "at a depth of 5.1 Å (O234, which was bonded to three Al)", "note": "The two paths differ in whether Al150–O236 changes, so some of the functionals' spread may come from that.", "HSE06": 0.51, "HISS": 0.53, "r²SCAN": 0.47}], "agreement": {"margin": 0.05, "all methods": {"on_each_member's_sign": {"agree": 4, "disagree": 0, "too_close_to_tell": 1}, "on_each_pair's_order": {"agree": 9, "disagree": 0, "too_close_to_tell": 1}}, "HISS against HSE06": {"on_each_member's_sign": {"agree": 4, "disagree": 0, "too_close_to_tell": 1}, "on_each_pair's_order": {"agree": 9, "disagree": 0, "too_close_to_tell": 1}, "mean_difference": 0.05, "mean_absolute_difference_as_percent_of_the_mean_size": 11.5, "mean_absolute_difference_in_changes_between_members_as_percent_of_their_mean_size": 11.8}, "r²SCAN against HSE06": {"on_each_member's_sign": {"agree": 4, "disagree": 0, "too_close_to_tell": 1}, "on_each_pair's_order": {"agree": 9, "disagree": 0, "too_close_to_tell": 1}, "mean_difference": -0.022, "mean_absolute_difference_as_percent_of_the_mean_size": 5.1, "mean_absolute_difference_in_changes_between_members_as_percent_of_their_mean_size": 5.2}}}, {"quantity": "the reverse barrier, in eV", "methods_and_checks": ["Plane-wave PAW DFT, with waves that fade out about a cutoff of 510 eV and end at 561, the one k-point (¼, ¼, ¼) and 0.01 eV of Gaussian smearing. A learned potential proposed each route, and r²SCAN and HSE06 each relaxed its ends and its elastic band, unless a member's note says otherwise. The other hybrids are single points on HSE06's path, and the other functionals on r²SCAN's. Each member has its own lowest route, so the partner atoms can differ, as well as what the series changes. A route has a start and an end. Each is this route's own local minimum, with the reactants or the products side by side, and their lowest form can lie well under it. Against 10 measured activation energies of H₂'s reaction with dangling bonds and of the H's loss, with zero-point terms, HSE06 was 0.35 eV off on average (16% of their size). That missed our marks, but beat predicting no change between like cases. The others' mean misses were: HISS 0.36 eV (17%), r²SCAN 0.39 eV (18%). At the Si and Ge of a channel, its barriers counted from H₂ in the gas were on average 0.33 eV too low (21%), and its energies to free an H atom 0.48 eV too high (18%). Some of the measured barriers count from H₂ dissolved in the oxide, which could move that first error by 0.1 eV (6%) either way. Those are all in Si, SiGe, SiC or SiO₂, and no other material's, passivant's or step's energy was checked."], "members": [{"member": "at a depth of 0.4 Å (O214, which was bonded to two Al, one Ga and one In)", "note": "In HSE06 and r²SCAN the start lies under 0.03 eV below the top, and so is hardly a minimum. The two paths differ in whether In26–O87 and In26–O214 change, so some of the functionals' spread may come from that.", "HSE06": 0.9, "HISS": 0.96, "r²SCAN": 0.9}, {"member": "at a depth of 1.2 Å (O208, which was bonded to three Al)", "note": "In r²SCAN another route's end, with the products placed otherwise, lies 0.11 eV under this one's, so the barrier from there is that much higher. The two paths differ in whether O73–Al181 changes, so some of the functionals' spread may come from that.", "HSE06": 1.27, "HISS": 1.34, "r²SCAN": 1.23}, {"member": "at a depth of 1.9 Å (O73, which was bonded to two Al)", "HSE06": 0.24, "HISS": 0.26, "r²SCAN": 0.19}, {"member": "at a depth of 3.1 Å (O124, which was bonded to three Al)", "HSE06": 0.28, "HISS": 0.35, "r²SCAN": 0.29}, {"member": "at a depth of 5.1 Å (O234, which was bonded to three Al)", "note": "The two paths differ in whether Al150–O236 changes, so some of the functionals' spread may come from that.", "HSE06": 1.79, "HISS": 1.93, "r²SCAN": 1.78}], "agreement": {"margin": 0.05, "all methods": {"on_each_member's_sign": {"agree": 5, "disagree": 0}, "on_each_pair's_order": {"agree": 9, "disagree": 0, "too_close_to_tell": 1}}, "HISS against HSE06": {"on_each_member's_sign": {"agree": 5, "disagree": 0}, "on_each_pair's_order": {"agree": 9, "disagree": 0, "too_close_to_tell": 1}, "mean_difference": 0.072, "mean_absolute_difference_as_percent_of_the_mean_size": 8.0, "mean_absolute_difference_in_changes_between_members_as_percent_of_their_mean_size": 6.1}, "r²SCAN against HSE06": {"on_each_member's_sign": {"agree": 5, "disagree": 0}, "on_each_pair's_order": {"agree": 9, "disagree": 0, "too_close_to_tell": 1}, "mean_difference": -0.018, "mean_absolute_difference_as_percent_of_the_mean_size": 2.5, "mean_absolute_difference_in_changes_between_members_as_percent_of_their_mean_size": 3.9}}}, {"quantity": "the reaction energy, in eV", "methods_and_checks": ["Plane-wave PAW DFT, with waves that fade out about a cutoff of 510 eV and end at 561, the one k-point (¼, ¼, ¼) and 0.01 eV of Gaussian smearing. A learned potential proposed each route, and r²SCAN and HSE06 each relaxed its ends and its elastic band, unless a member's note says otherwise. The other hybrids are single points on HSE06's path, and the other functionals on r²SCAN's. Each member has its own lowest route, so the partner atoms can differ, as well as what the series changes. A route has a start and an end. Each is this route's own local minimum, with the reactants or the products side by side, and their lowest form can lie well under it. Against 10 measured activation energies of H₂'s reaction with dangling bonds and of the H's loss, with zero-point terms, HSE06 was 0.35 eV off on average (16% of their size). That missed our marks, but beat predicting no change between like cases. The others' mean misses were: HISS 0.36 eV (17%), r²SCAN 0.39 eV (18%). At the Si and Ge of a channel, its barriers counted from H₂ in the gas were on average 0.33 eV too low (21%), and its energies to free an H atom 0.48 eV too high (18%). Some of the measured barriers count from H₂ dissolved in the oxide, which could move that first error by 0.1 eV (6%) either way. Those are all in Si, SiGe, SiC or SiO₂, and no other material's, passivant's or step's energy was checked."], "members": [{"member": "at a depth of 0.4 Å (O214, which was bonded to two Al, one Ga and one In)", "note": "In HSE06 and r²SCAN the start lies under 0.03 eV below the top, and so is hardly a minimum. The two paths differ in whether In26–O87 and In26–O214 change, so some of the functionals' spread may come from that.", "HSE06": -0.9, "HISS": -0.94, "r²SCAN": -0.9}, {"member": "at a depth of 1.2 Å (O208, which was bonded to three Al)", "note": "In r²SCAN another route's end, with the products placed otherwise, lies 0.11 eV under this one's, so the barrier from there is that much higher. The two paths differ in whether O73–Al181 changes, so some of the functionals' spread may come from that.", "HSE06": -0.36, "HISS": -0.41, "r²SCAN": -0.35}, {"member": "at a depth of 1.9 Å (O73, which was bonded to two Al)", "HSE06": 0.3, "HISS": 0.38, "r²SCAN": 0.31}, {"member": "at a depth of 3.1 Å (O124, which was bonded to three Al)", "HSE06": -0.07, "HISS": -0.05, "r²SCAN": -0.07}, {"member": "at a depth of 5.1 Å (O234, which was bonded to three Al)", "note": "The two paths differ in whether Al150–O236 changes, so some of the functionals' spread may come from that.", "HSE06": -1.28, "HISS": -1.39, "r²SCAN": -1.31}], "agreement": {"margin": 0.05, "all methods": {"on_each_member's_sign": {"agree": 4, "disagree": 0, "too_close_to_tell": 1}, "on_each_pair's_order": {"agree": 10, "disagree": 0}}, "HISS against HSE06": {"on_each_member's_sign": {"agree": 4, "disagree": 0, "too_close_to_tell": 1}, "on_each_pair's_order": {"agree": 10, "disagree": 0}, "mean_difference": -0.02, "mean_absolute_difference_as_percent_of_the_mean_size": 10.3, "mean_absolute_difference_in_changes_between_members_as_percent_of_their_mean_size": 11.3}, "r²SCAN against HSE06": {"on_each_member's_sign": {"agree": 5, "disagree": 0}, "on_each_pair's_order": {"agree": 10, "disagree": 0}, "mean_difference": -0.002, "mean_absolute_difference_as_percent_of_the_mean_size": 1.7, "mean_absolute_difference_in_changes_between_members_as_percent_of_their_mean_size": 2.3}}}]}